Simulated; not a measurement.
{"formula": "Pd4SbP", "space_group": "Cmc2_1", "property": "Mössbauer parameters", "of": {"nucleus": "121Sb"}, "method": {"name": "r²SCAN", "program": "dft", "known_error": "In our tests its isomer shifts missed 16 measured ones by 0.5 mm/s on average, and its quadrupole couplings missed 83 measured ones of various elements, three of them Sb's, by 10% in the median."}, "notes": ["The parameters are for atoms at rest. Velocities are for the γ ray of 37.13 keV. The coupling is eQVzz, for the ground level's tabulated quadrupole moment Q of −543 mb (Stone, IAEA, INDC(NDS)-0833, 2021).", "The isomer shift is against InSb, from the density at the nucleus by a straight line that is fitted to the measured shifts of 16 sites. In our tests that line put InSb itself at +0.47 mm/s, and not at zero. How well it ranks similar crystals hasn't been tested.", "Spin–orbit coupling is left out, which can move the gradients at and beside Sb. In our tests it moved some heavy elements' by next to nothing, and Bi's in Bi₂Se₃ by over half."], "structure": {"cell": {"a": 3.678, "b": 15.651, "c": 6.791}, "sites": [["Pd", "4a", 0, 0.0241, 0], ["Pd", "4a", 0, 0.1639, 0.4436], ["Pd", "4a", 0, 0.3418, 0.6143], ["Pd", "4a", 0, 0.4233, 0.2098], ["Sb", "4a", 0, 0.1996, 0.8398], ["P", "4a", 0, 0.442, 0.8645]], "relaxed_in": "r²SCAN", "starting_structure": "a calculated one, made by putting other elements into a structure from the Materials Project or the Crystallography Open Database and relaxing it with the learned potential PET-OMat"}, "values": {"sites": {"Sb": {"isomer_shift_mm_per_s": 0.4, "quadrupole_coupling_mm_per_s": 3.2, "Vzz_1e21_V_per_m2": -7.3, "asymmetry": 0.03, "Vzz_axis": "at 30° to its shortest bond (to Pd)"}}}, "ground_state": {"method": "r²SCAN", "program": "dft", "energy_above_hull_meV_per_atom": 13, "magnetic_order": "none"}, "notes_on_the_results": {"notes": ["By Löwdin's projections, Sb's valence shell holds 1.63 s and 3.37 p electrons, of which the p orbital along the axis of Vzz holds 1.17 electrons, and the two across it 1.10 each on average. These counts move charge from anions to cations, so they compare only between sites with like neighbours, and to about 0.03 electron. In our tests an imbalance of under 0.2 electron followed the gradient poorly. In a few test crystals an s electron was worth about −19 mm/s of shift, and a p electron +1."]}, "run_times": {"this_property": ["r²SCAN single point with electric field gradients, 2 runs (12 atoms): 21 s (960 k-points) and 32 s (480 k-points) on 16 vCPUs.", "r²SCAN single point (12 atoms, 480 k-points): 14 s on 16 vCPUs (AMD EPYC).", "Together these used 18 vCPU-minutes."]}}